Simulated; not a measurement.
{"formula": "YCo9Si4", "space_group": "I4/mcm", "property": "relaxed structure and formation energy", "method": {"name": "r²SCAN", "program": "dft", "known_error": "On magnetic metals in our tests, it missed measured formation enthalpies by 0.08 eV per atom and volumes by 2% on average. Its competing phases and elements may have used one too. Put on one zero, their energies agreed within 0.13 meV per atom in nine of ten, but about one magnetic run in fifty ended in another state."}, "notes": ["A learned potential took the relaxation's first steps, and DFT finished it. No distortion of lower symmetry was looked for, except any that an order of spins or orbitals brings, so the crystal may be unstable against one.", "The hull is built from a list of measured and predicted phases of these elements, in the same method. Most of those were relaxed by a learned potential and then loosely by DFT, which in a few left the potential's cell as it was.", "In our tests the cohesive energies of 22 transition metals missed by 0.4 eV per atom on average, and a compound carries its elements' errors in proportion.", "The states at the Fermi level are averaged over about 0.1 eV.", "A label such as Co1 counts that element's sites, in the structure's order.", "The formation energy is relative to hcp Y (ferromagnetic in r²SCAN, unlike the real metal; the moments lower it by about 40 meV per atom), ferromagnetic fcc Co (lower in r²SCAN than its usual form) and diamond Si.", "Our list of phases has no other structure of this formula, so none was compared.", "r²SCAN puts the magnetic metals Cr, Fe and Co too low in energy beside many of their compounds, so one that has been made can seem unstable, most of all where that element is among its competing phases. In our tests, the formation energies of CoSb, Co₂P, Zr₂Co, HfCo₂, FeGe, FeSi and Cr₃Si lay about 0.1 to 0.2 eV per atom above measured ones, but those of Pt's alloys with Cr or Fe (CrPt₃, FePt, FePt₃ and Fe₃Pt) lay about as far below.", "r²SCAN can give a metal moments that are too large, or that the real one lacks, and can choose the wrong order."], "structure": {"cell": {"a": 7.645, "c": 11.542}, "sites": [["Y", "4a", 0, 0, 0.25], ["Co", "4d", 0, 0.5, 0], ["Co", "16k", 0.0685, 0.196, 0], ["Co", "16l", 0.1297, 0.6297, 0.3194], ["Si", "16l", 0.1672, 0.6672, 0.1247]], "relaxed_in": "r²SCAN", "before_relaxation": {"source": "a calculated one from the Materials Project", "space_group": "I4/mcm", "cell": {"a": 7.719, "c": 11.446}, "sites": [["Y", "4a", 0, 0, 0.25], ["Co", "4d", 0, 0.5, 0], ["Co", "16k", 0.0695, 0.1984, 0], ["Co", "16l", 0.1306, 0.6306, 0.3195], ["Si", "16l", 0.1689, 0.6689, 0.1228]]}}, "values": {"formation_energy_eV_per_atom": -0.4, "energy_above_hull_meV_per_atom": 9, "cohesive_energy_eV_per_atom": 5.07, "band_gap_eV": 0.0, "states_at_fermi_level_per_eV_per_atom": 0.33, "unenhanced_sommerfeld_coefficient_mJ_per_K2_per_mol_of_atoms": 0.78, "density_g_per_cm3": 7.2, "volume_Å3_per_atom": 12.05, "magnetic_order": "ferromagnetic", "kind_of_order_is_decided_in_this_method": true, "net_moment_μB_per_formula_unit": 10.05, "dimensions_of_bonding": 3, "is_polar": false, "nearest_neighbours_Å": {"Co–Co": 2.25, "Co–Si": 2.28, "Y–Co": 3.1}, "neighbours": {"Y": "16 Co (8 at 3.10 and 8 at 3.29 Å) and 8 Si at 3.19 Å", "Co1": "4 Si at 2.31 Å and 8 Co (4 at 2.38 and 4 at 2.51 Å) [icosahedron]", "Co2": "6 Co at 2.25 to 2.55 Å, 4 Si (2 at 2.49 and 2 at 2.53 Å) and 2 Y at 3.29 Å [1 more Co at 3.18 Å]", "Co3": "4 Si (1 at 2.28, 1 at 2.29 and 2 at 2.38 Å), 7 Co at 2.51 to 3.05 Å and 2 Y at 3.10 Å", "Si": "9 Co at 2.28 to 2.53 Å, 1 Si at 2.88 Å and 2 Y at 3.19 Å"}, "lowest_mixture_of_other_formulas": [{"formula": "Co3Si", "space_group": "Fm-3m", "share_of_atoms": 0.571, "formation_energy_eV_per_atom": -0.24, "structure_is_by_analogy": true}, {"formula": "YCo2Si2", "space_group": "I4/mmm", "share_of_atoms": 0.357, "formation_energy_eV_per_atom": -0.76, "structure_is_from": "the Materials Project"}, {"formula": "Co", "share_of_atoms": 0.071}], "energy_above_that_mixture_meV_per_atom": 9}, "measured": ["The measured magnetic order is ferromagnetic, at 2 K, by magnetisation measurements, on a polycrystal (Michor et al., arXiv:cond-mat/0406548, 2004).", "The measured net moment is about 1.6 μB per formula unit, at 2 K, from an Arrott plot of magnetisation, on a polycrystal (Michor et al., arXiv:cond-mat/0406548, 2004).", "The measured Curie temperature is about 25 K, by magnetisation measurements, on a polycrystal (Michor et al., arXiv:cond-mat/0406548, 2004).", "The measured Sommerfeld coefficient is about 200 mJ/K² per mole of formula units, from the specific heat, on a polycrystal (Michor et al., arXiv:cond-mat/0406548, 2004).", "A real order can be non-collinear, or repeat over a longer distance than any of the few arrangements that are calculated.", "A measured moment includes the orbital part, which a calculation without spin–orbit coupling leaves out.", "Measured: Sommerfeld coefficient 14.3 mJ/(K² mol of atoms) (roughly, from the specific heat, on a polycrystal).", "Measured: net moment 0.114 μB/atom (roughly, at 2 K, from an Arrott plot of magnetisation, on a polycrystal).", "Measured: saturation moment per atom 0.1143 μB (polycrystal, 2 K, magnetisation)."], "notes_on_the_results": {"notes": ["The relaxed crystal is itself among the listed phases, one from the Materials Project, and the Materials Project or the COD lists a sample in its space group."]}, "run_times": {"relaxation_and_ground_state": ["r²SCAN single point, 2 runs (28 atoms): 21 s (5×5×5 k-mesh, light settings) and 34 s (3×3×3 k-mesh, spin-polarised) on 4 vCPUs (AMD EPYC).", "r²SCAN single point, 10 runs (spin-polarised): from 20 s (28 atoms, 5×5×5 k-mesh, light settings) to 5.9 min (112 atoms, 100 k-points) on 16 vCPUs (AMD EPYC), summing to 12 min.", "r²SCAN relaxation (28 atoms, 5×5×5 k-mesh, spin-polarised, 6 steps): 59 s on 16 vCPUs (AMD EPYC).", "r²SCAN single point, 13 runs (spin-polarised): from 85 s (28 atoms, 5×5×5 k-mesh, light settings) to 22 min (56 atoms, 64 k-points, light settings) on 16 vCPUs (AMD EPYC), summing to 85 min.", "r²SCAN single point (112 atoms, 32 k-points, spin-polarised, light settings): 40 min on 32 vCPUs (Intel Xeon).", "r²SCAN single point, with its SCF unconverged, 4 runs (spin-polarised, light settings): from 3.2 min (56 atoms, 64 k-points) to 25 min (112 atoms, 32 k-points) on 16 vCPUs (AMD EPYC), summing to 38 min.", "r²SCAN relaxation, with its SCF unconverged (28 atoms, 5×5×5 k-mesh, spin-polarised): 3.0 min on 16 vCPUs (AMD EPYC).", "r²SCAN relaxation, 4 runs (spin-polarised): from 2.4 min (28 atoms, 5×5×5 k-mesh, 4 steps) to 39 min (112 atoms, 32 k-points, 6 steps) on 16 vCPUs (AMD EPYC), summing to 67 min.", "r²SCAN single point with band energies, 2 runs (28 atoms, 400 k-points, spin-polarised): 47 s (bands at 28 k-points) and 66 s (bands at 70 k-points) on 16 vCPUs (AMD EPYC).", "Together these used 77 vCPU-hours."]}}